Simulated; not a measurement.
{"title": "the first reaction of Cl₂ near the Si–Si back bond of (*Si)SiF₃, on Si(111), with one F on each top Si atom (after 2 F₂)", "sort": "an etchant's first reaction at a bond", "process": "chemical etching, by neutral molecules or atoms in a vacuum, with no ions, light or solvent", "equation": "the surface + Cl₂(g) → Cl (on a further Si44) + Cl (on a further Si52), with the surface's Si29–Si44 and Si43–Si52 parted, and Si43–F74 formed", "notation": "A star marks an atom that is bound to the rest of the solid, a dot a dangling bond, and (g) one molecule or atom in the gas.", "surface": "Si(111), with one F on each top Si atom. The surface had already been through (*Si)₃SiF + F₂(g) → (*Si)₂SiF₂ + *SiF. Then came (*Si)₂SiF₂ + F₂(g) → (*Si)SiF₃ + *SiF. Each earlier step gave the lowest such product that a search found, whatever its barrier. A freer search of one of those steps ended with another bond broken, and the search for this step didn't start from that form, whatever its energy.", "molecules": ["Cl₂, chlorine"], "method": {"slab": "The slab was cut from the bulk crystal, with 3 bilayers and an H-capped back. The lowest bilayer and its H are held. For this record DFT relaxed all but the 27 held atoms of the slab's 76 (Si₅₄H₉F₁₃), in a periodic cell of 11.53 by 11.53 Å at 120° (1.15 nm²) that is 27.5 Å high. The cell's sides and the held atoms' places were set beforehand, with our DFT code, another plane-wave PAW code.", "dft": "Plane-wave PAW DFT in VASP 6.6.1, with a cutoff of 500 eV, a 2×2 mesh of k-points shifted from Γ by 0.5 and 0.5 of a step, Gaussian smearing of 0.01 eV and a dipole correction. Each gas is one molecule in a box, at the same cutoff. The PAW datasets are VASP's Cl_h, F_GW_new, H_GW and Si, whose projectors are applied in real space on slabs. Structures were converged on r²SCAN+rVV10's own forces, to 0.03 eV/Å unless a doubt says otherwise, by our optimiser, in which a learned potential only chooses the next point. Each energy is then a single point from a fresh start, with its total moment held at a whole number. Where a closed shell on a slab had orbitals that polarise easily, or a narrow gap, a start with opposed moments was tried too, and a triplet if that won, if the gap was narrow or, in r²SCAN+rVV10, if one atom had filled and empty levels close together. A molecule with a small gap was tried at other total moments. Other methods began from r²SCAN+rVV10's moments, and on a slab kept an open shell's total. The lowest state is given, and that search can miss a lower one. The values in HSE06-D3(BJ), rev-vdW-DF2 and RPBE are such single points on r²SCAN+rVV10's structures, and not those methods' own minima or saddles. RPBE has no dispersion term, so can put a state that dispersion binds, as it does a large adsorbed molecule, far too high. Short launches in RPBE start each run, seed its spins, and print the charges of r²SCAN+rVV10's orbitals, which they then hold still. Their energies and forces, of which VASP can warn, aren't used. HSE06's exact exchange is on VASP's coarser grid (PRECFOCK = Fast), which by an estimate puts about 1% of such cases off by 0.02 to 0.05 eV, or over 10% of a small value.", "search": "Paths were searched with the potential PET-MAD (PET-MAD-S 1.6, learned from r²SCAN without spin), with D3(BJ) added. From 3 choices of reacting atoms it relaxed 149 poses with the bonds half made, tried to climb from 21 of them to saddles, and drove the bonds from 10 other starts, and found 19 paths, repeats included. The choices were of these sorts: end on; side on. 3 of the lowest paths were then tried in DFT. The record gives one that runs downhill from the gas if there is one, and otherwise the lowest, preferring those without side reactions. Each saddle has a negative curvature in DFT, and was followed down on both sides. A lower path, or another reaction altogether, may exist. Any barrier between the gas and the path's start wasn't searched for in DFT. Beside those counts, a second search from 40 new starts, with another learned potential, offered DFT no further path. Paths that begin after some other reaction were refused. That was so for 4 of the first search's tries, so another reaction may come first.", "zero_point_terms": "They are harmonic, from the vibrations of 7 atoms at and around the reacting bonds, with all the others held. DFT's are from central differences of 0.03 Å, which soften the turning of an X–H, so that a free H₂'s or HF's reads up to about 200i cm⁻¹. "}, "known_errors": ["Where 17 saddles from the same search were set against experiments, mostly for small molecules on silicon and metals, r²SCAN+rVV10's energy from the gas was off by 0.38 eV on average (70% of their mean size), and too low in 16. Against seven measured activation energies of eliminations from silanes, halodisilanes and germanes in the gas, r²SCAN+rVV10 with zero-point terms was off by 0.18 eV on average (8%), and missed our mark on the changes between like reactions (0.28 eV off, or about 100% of their mean size). On those molecules ωB97M-V (7%) and CCSD(T) (5%) met our marks. The highest step of one atom's removal didn't predict the measured activation energies of eight whole etches of Si and SiO₂, and missed our mark. Three of those, all by halogens or their atoms, had a stage for which no path to a stable product was found, and the other five were off by 0.8 eV on average (about 80%). These checks, and any counts of repeated searches, are from calculations in our DFT code, another code. The quickest 26 of 28 steps that were searched afresh in both codes had the same sort of outcome, though in one a search found only a part of the path. Their r²SCAN+rVV10 barriers and other energies differed by a mean 0.018 eV (under 2%), and by at most 0.05 eV but for two reaction energies (0.13 and 0.28 eV), whose searches probably found different products. The other 2 weren't compared.", "In a random 44 steps with a whole barrier, a harder search from another seed moved that by a mean 0.04 eV (3%), and lowered no highest saddle by over 0.05 eV, but in two it found only a barrier 0.3 or 0.5 eV (5 or 48%) higher. Of eight with a partial or stray path, it lowered one by 1.05 eV (75% of those barriers' mean). Of 11 with no barrier, it gave a saddle in one. ", "Energies are electronic ones, extrapolated to no smearing, with no zero-point, thermal or entropy terms and no spin–orbit coupling. They hold for this slab and coverage, and the slab's size wasn't varied for this case.", "A surface that earlier steps prepared may not be in its lowest form. ", "Only this bond was searched, so the etchant may react more easily at another. "], "doubts": ["The full, ordered layer is an idealised ending.", "In the surface before the step F74 lies 2.4 Å under Si46, where it may not get directly from the gas.", "Some of these results are doubtful; see the notes after them."], "reacting_bonds": {"mechanism_searched": "A search for the cleavage of just this bond found no path from the whole etchant and surface. So this one asked only for one Cl–Cl bond's parting beside it, and the equation tells what followed.", "how_the_search_began": "end on", "bonds_to_break": ["Cl77–Cl78"], "pairs_that_the_search_drew_together": ["Si43–Cl77"]}, "outcome": "One saddle was found on the path.", "values": [{"quantity": "barrier", "definition": "The energy of the saddle less that of the adsorbed complex. The path itself starts 0.06 eV above the latter, and no barrier between those two was calculated.", "eV": {"r²SCAN+rVV10": 1.07, "HSE06-D3(BJ)": 1.54, "rev-vdW-DF2": 0.93, "RPBE": 1.74}, "agreement": "The slab's 3 methods with dispersion span 0.61 eV, or 57% of r²SCAN+rVV10's value.", "zero_point_term_to_add_eV": {"r²SCAN+rVV10": -0.02}}, {"quantity": "saddle's energy from the gas", "definition": "The energy of the saddle less that of the reactants apart. It's negative where the saddle lies below the gas's level.", "eV": {"r²SCAN+rVV10": 0.85, "HSE06-D3(BJ)": 1.34, "rev-vdW-DF2": 0.75, "RPBE": 1.89}, "agreement": "The slab's 3 methods with dispersion agree on the sign, and span 0.59 eV, or 69% of r²SCAN+rVV10's value. RPBE, without dispersion, has the same sign as r²SCAN+rVV10.", "zero_point_term_to_add_eV": {"r²SCAN+rVV10": 0.0}}, {"quantity": "reverse barrier", "definition": "The energy of the saddle less that of the path's end.", "eV": {"r²SCAN+rVV10": 1.46, "HSE06-D3(BJ)": 1.68, "rev-vdW-DF2": 1.29, "RPBE": 1.28}, "agreement": "The slab's 3 methods with dispersion span 0.39 eV, or 27% of r²SCAN+rVV10's value.", "zero_point_term_to_add_eV": {"r²SCAN+rVV10": -0.04}}, {"quantity": "largest rise", "definition": "Each method's own largest rise from one state to a later one, between the reactants and the products, among the states that it calculated. In r²SCAN+rVV10 it's from the adsorbed complex to the saddle.", "eV": {"r²SCAN+rVV10": 1.07, "HSE06-D3(BJ)": 1.54, "rev-vdW-DF2": 0.93, "RPBE": 1.89}, "agreement": "The slab's 3 methods with dispersion span 0.61 eV, or 57% of r²SCAN+rVV10's value.", "zero_point_term_to_add_eV": {"r²SCAN+rVV10": -0.02}}, {"quantity": "adsorption energy", "definition": "The energy of the adsorbed complex less that of the reactants apart. It's negative where the gas binds, before it reacts. Only places near the reacting sites were searched.", "eV": {"r²SCAN+rVV10": -0.22, "HSE06-D3(BJ)": -0.19, "rev-vdW-DF2": -0.18, "RPBE": 0.14}, "agreement": "The slab's 3 methods with dispersion agree on the sign, and span 0.04 eV, or 18% of r²SCAN+rVV10's value. RPBE, without dispersion, has the opposite sign to r²SCAN+rVV10.", "zero_point_term_to_add_eV": {"r²SCAN+rVV10": 0.01}}, {"quantity": "reaction energy", "definition": "The energy of the path's end less that of the reactants apart. It's negative where the step releases energy. The product is the minimum in which this path ends, and may not be the lowest.", "eV": {"r²SCAN+rVV10": -0.61, "HSE06-D3(BJ)": -0.33, "rev-vdW-DF2": -0.54, "RPBE": 0.61}, "agreement": "The slab's 3 methods with dispersion agree on the sign, and span 0.28 eV, or 46% of r²SCAN+rVV10's value. RPBE, without dispersion, has the opposite sign to r²SCAN+rVV10.", "zero_point_term_to_add_eV": {"r²SCAN+rVV10": 0.04}}], "rate_constants": {"about": "log₁₀ of rates in s⁻¹ over one saddle at one site, by harmonic transition-state theory. Each takes its method's energies, and r²SCAN+rVV10's quantum vibrations of the atoms that the zero-point terms cover, with those under 50 cm⁻¹ raised to that. The spread is that of the methods with dispersion. It isn't the whole error, since tunnelling, other paths, anharmonic motion and the other atoms' entropy are left out. None is given where a barrier is too low for the theory, or from a molecule that the method binds by under 3kT. They haven't been checked against measurements, and aren't rates of growth or etching.", "tables": [{"of": "From the gas over the saddle. It's for a free site and an ideal gas at 1 Torr, and holds while adsorbed molecules mostly desorb again. None is given where they would mostly fill the site.", "rates": [{"celsius": 25, "log10_per_second": {"r²SCAN+rVV10": -13.0, "HSE06-D3(BJ)": -21.3, "rev-vdW-DF2": -11.1, "RPBE": -30.4}, "spread_in_decades": 10.2}, {"celsius": 250, "log10_per_second": {"r²SCAN+rVV10": -6.5, "HSE06-D3(BJ)": -11.2, "rev-vdW-DF2": -5.5, "RPBE": -16.4}, "spread_in_decades": 5.7}, {"celsius": 600, "log10_per_second": {"r²SCAN+rVV10": -2.9, "HSE06-D3(BJ)": -5.7, "rev-vdW-DF2": -2.3, "RPBE": -8.9}, "spread_in_decades": 3.4}]}, {"of": "From the adsorbed complex over the saddle. The molecule can desorb instead, so this doesn't rank gases by how readily they react.", "rates": [{"celsius": 25, "log10_per_second": {"r²SCAN+rVV10": -6.7, "HSE06-D3(BJ)": -14.5, "rev-vdW-DF2": -4.2, "RPBE": null}, "spread_in_decades": 10.3}, {"celsius": 250, "log10_per_second": {"r²SCAN+rVV10": 1.0, "HSE06-D3(BJ)": -3.4, "rev-vdW-DF2": 2.5, "RPBE": null}, "spread_in_decades": 5.9}]}, {"of": "Backwards from the path's end over the saddle. ", "rates": [{"celsius": 25, "log10_per_second": {"r²SCAN+rVV10": -11.4, "HSE06-D3(BJ)": -15.0, "rev-vdW-DF2": -8.4, "RPBE": -8.2}, "spread_in_decades": 6.6}, {"celsius": 250, "log10_per_second": {"r²SCAN+rVV10": -0.9, "HSE06-D3(BJ)": -2.9, "rev-vdW-DF2": 0.8, "RPBE": 0.9}, "spread_in_decades": 3.7}, {"celsius": 600, "log10_per_second": {"r²SCAN+rVV10": 4.8, "HSE06-D3(BJ)": 3.5, "rev-vdW-DF2": 5.8, "RPBE": 5.8}, "spread_in_decades": 2.3}]}]}, "states": {"about": "All of these are r²SCAN+rVV10's, unless a key names another method. An atom's number is its place in the cell, and a bonded neighbour is any atom within about 1.3 times the sum of the covalent radii, which at a saddle can be a mere contact. Energies count from the surface before the step, with any arriving gas far away. An imaginary wavenumber is from DFT's curvature along a direction that the optimiser's model gave, so its size is roughly a lower limit. A slab's gap and edges are those of the whole thin slab at its k-points, surface states and underside included, so they aren't the material's own. Those points omit Γ, so they can overstate even the slab's gap, and serve only to compare states. Where a molecule has no bound empty level, its LUMO is a state of its box. The dipole is the whole cell's, and is positive where its positive end is on top. Bader's charges are left out where their basins were doubtful, and on a slab with covalent bonds between like atoms, where their signs can mislead. Hirshfeld's are on another scale, and are usually several times smaller. ", "in_order": [{"state": "the surface before the step", "is": "a minimum", "bonded_neighbours_Å": {"Si43": "Si52 2.34, Si47 2.34, Si46 2.37, Si28 2.47"}, "hirshfeld_charges_e": {"Si43": 0.0}, "gap_eV": {"r²SCAN+rVV10": 1.5, "HSE06-D3(BJ)": 1.94}, "band_edges_from_the_vacuum_eV": {"r²SCAN+rVV10": {"highest_filled": -7.06, "lowest_empty": -5.55}, "HSE06-D3(BJ)": {"highest_filled": -7.45, "lowest_empty": -5.51}}, "dipole_e_Å": -1.27}, {"state": "the arriving gas", "is": "a molecule of Cl₂", "lengths_Å": {"Cl77–Cl78": 1.99}, "bonded_neighbours_Å": {"Cl77": "Cl78 1.99", "Cl78": "Cl77 1.99"}, "hirshfeld_charges_e": {"Cl77": 0.0, "Cl78": 0.0}, "homo_lumo_gap_eV": {"r²SCAN+rVV10": 3.5, "HSE06-D3(BJ)": 4.8}}, {"state": "the adsorbed complex", "is": "a minimum off the path, the lowest that was found with the gas whole, which may lie at another site", "energy_eV": -0.22, "lengths_Å": {"Cl77–Cl78": 1.99, "Cl77–F66": 2.89, "Cl78–Si46": 3.66}, "bonded_neighbours_Å": {"Si46": "F64 1.58, F75 1.58, F73 1.58, Si43 2.36", "F66": "Si48 1.61", "Cl77": "Cl78 1.99", "Cl78": "Cl77 1.99"}, "hirshfeld_charges_e": {"Si46": 0.45, "F66": -0.17, "Cl77": 0.02, "Cl78": 0.03}, "gap_eV": {"r²SCAN+rVV10": 1.5, "HSE06-D3(BJ)": 1.93}, "dipole_e_Å": -1.24}, {"state": "the path's start", "is": "a minimum", "energy_eV": -0.16, "lengths_Å": {"Cl77–Cl78": 1.99, "Si43–Cl77": 4.29}}, {"state": "the saddle", "is": "a saddle", "energy_eV": 0.85, "lengths_Å": {"Cl77–Cl78": 2.55, "Si43–Cl77": 2.54}, "bonded_neighbours_Å": {"Si43": "Si47 2.36, Si46 2.39, Si28 2.57, Cl77 2.54", "Cl77": "Si52 2.26, Si43 2.54", "Cl78": "none"}, "hirshfeld_charges_e": {"Si43": 0.08, "Cl77": 0.09, "Cl78": -0.22}, "gap_eV": {"r²SCAN+rVV10": 0.86, "HSE06-D3(BJ)": 1.22}, "dipole_e_Å": -1.55, "other_bonds_since_the_reactants": "Si52–Cl77 formed"}, {"state": "the path's end", "is": "a minimum", "energy_eV": -0.61, "lengths_Å": {"Cl77–Cl78": 3.51, "Si43–Cl77": 3.12}, "bonded_neighbours_Å": {"Si43": "F74 1.78, Si47 2.33, Si46 2.41, Si28 2.51", "Cl77": "Si52 2.06", "Cl78": "Si44 2.10"}, "hirshfeld_charges_e": {"Si43": 0.14, "Cl77": 0.02, "Cl78": -0.09}, "gap_eV": {"r²SCAN+rVV10": 1.43, "HSE06-D3(BJ)": 1.91}, "dipole_e_Å": -1.09, "other_bonds_since_the_reactants": "Si43–F74, Si44–Cl78 and Si52–Cl77 formed, and Si29–Si44 and Si43–Si52 parted"}]}, "structures": {"about": "Positions in Å of the reacting groups and the atoms that hold them, with the vacuum along +z. The minima and saddles are r²SCAN+rVV10's. The slab is periodic in its plane, so two bonded atoms may be printed a cell apart.", "the path's start": "Si28 1.96 5.49 11.63; Si43 1.79 5.56 14.13; Si44 0.05 8.91 13.75; Si46 2.88 4.66 16.06; Si47 1.96 7.86 14.59; Si52 -0.28 4.55 14.55; F74 4.57 5.78 14.72; Cl77 0.37 6.83 17.97; Cl78 -0.97 5.79 19.00", "the saddle": "Si28 1.90 5.48 11.62; Si43 1.89 5.62 14.18; Si44 0.07 8.87 13.96; Si46 2.77 4.53 16.11; Si47 2.16 7.93 14.58; Si52 -0.52 4.43 14.80; F74 4.52 5.79 14.75; Cl77 0.22 6.20 16.00; Cl78 -0.09 8.36 17.33", "the path's end": "Si28 1.89 5.50 11.54; Si43 2.34 5.74 14.00; Si44 -0.04 8.81 15.07; Si46 3.06 4.83 16.12; Si47 2.09 7.93 14.74; Si52 -0.88 4.19 14.94; F74 4.06 5.89 13.60; Cl77 0.15 5.47 16.20; Cl78 -0.07 8.84 17.17"}, "notes_on_the_results": {"doubts": ["By the path's end, Si29–Si44 and Si43–Si52 parted too. The search didn't ask for that, and the energies include it.", "In the path's end F74 bridges Si37 and Si43, which the equation doesn't show."]}, "run_times": ["search for the lowest product with the learned potential PET-MAD and D3(BJ), 4 runs (74 to 78 atoms): 144 to 236 s each on 16 vCPUs (AMD EPYC, Intel Xeon).", "r²SCAN+rVV10 relaxation in VASP, with the learned potential PET-MAD choosing the steps (72 atoms): 575 s on 16 vCPUs (AMD EPYC).", "r²SCAN+rVV10 single point in VASP, after a rough start in RPBE, 20 runs (72 to 78 atoms): 250 to 1,158 s each on 32 vCPUs (AMD EPYC, Intel Xeon).", "r²SCAN+rVV10 relaxation of a molecule in VASP, with the learned potential PET-MAD choosing the steps, 4 runs (2 to 5 atoms): 92 to 207 s each on 8 vCPUs (AMD EPYC, Intel Xeon).", "r²SCAN+rVV10 single point of a molecule in VASP, after a rough start in RPBE, 4 runs (2 to 5 atoms): 95 to 130 s each on 8 vCPUs (AMD EPYC).", "r²SCAN+rVV10 relaxation in VASP, with the learned potential PET-MAD choosing the steps, 16 runs (73 to 78 atoms): 238 to 1,035 s each on 32 vCPUs (AMD EPYC, Intel Xeon).", "relaxations with the learned potential PET-MAD and D3(BJ) (76 atoms): 136 s on 8 vCPUs (AMD EPYC).", "search for the step's paths with the learned potential PET-MAD and D3(BJ), 2 runs (78 atoms): 1,213 to 3,902 s each on 16 vCPUs (Intel Xeon).", "starts for a second search with the learned potential PET-MAD and D3(BJ), 2 runs (78 atoms): 132 to 272 s each on 8 vCPUs (AMD EPYC, Intel Xeon).", "searches for saddles and their ends with a learned potential, and not DFT, 2 runs (78 atoms): 51 to 161 s each on one shared H100.", "first guesses at the step's saddles with the learned potential PET-MAD and D3(BJ) (78 atoms): 216 s on 16 vCPUs (AMD EPYC).", "relaxations with a learned potential, and not DFT (73 atoms): 26 s on one shared H100.", "checks of the proposed structures with the learned potential PET-MAD and D3(BJ) (78 atoms): 36 s on 8 vCPUs (Intel Xeon).", "rev-vdW-DF2 single point of a molecule in VASP, after a rough start in RPBE, 2 runs (2 to 5 atoms): 38 to 137 s each on 8 vCPUs (AMD EPYC, Intel Xeon).", "RPBE single point of a molecule in VASP, after a rough start in RPBE, 2 runs (2 to 5 atoms): 17 to 50 s each on 8 vCPUs (AMD EPYC).", "HSE06-D3(BJ) single point of a molecule in VASP, after a rough start in RPBE, 2 runs (2 to 5 atoms): 25 to 31 s each on 8 vCPUs (AMD EPYC).", "rev-vdW-DF2 single point in VASP, after a rough start in RPBE, 6 runs (73 to 78 atoms): 208 to 876 s each on 16 vCPUs (AMD EPYC, Intel Xeon).", "RPBE single point in VASP, after a rough start in RPBE, 6 runs (73 to 78 atoms): 171 to 448 s each on 16 vCPUs (AMD EPYC, Intel Xeon).", "HSE06-D3(BJ) single point in VASP, after a rough start in RPBE, 6 runs (73 to 78 atoms): 676 to 37,775 s each on 32 vCPUs (AMD EPYC, Intel Xeon).", "r²SCAN+rVV10 force constants by finite differences in VASP, 6 runs (73 to 78 atoms): 2,362 to 8,728 s each on 32 vCPUs (AMD EPYC).", "r²SCAN+rVV10 force constants by finite differences in VASP, 2 runs (2 to 5 atoms): 271 to 961 s each on 8 vCPUs (AMD EPYC, Intel Xeon).", "r²SCAN+rVV10 search for saddles and their ends in VASP, with the learned potential PET-MAD choosing the steps (78 atoms): 8,038 s on 32 vCPUs (Intel Xeon).", "search for open lines to the bond with the learned potential PET-MAD and D3(BJ) (78 atoms): 445 s on 16 vCPUs (AMD EPYC)."]}